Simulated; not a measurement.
{"case": "H as an interstitial at the interface of ScSi(010) on Si(001)", "method": "The results below are calculated by density functional theory, and not measured. Each follows the name of its functional. The learned potential PET-MAD relaxed 169 starting structures. From its lowest, the roomiest holes, forms found in other regions and displacements of the best, r²SCAN in our DFT code (PAW, 500 eV, Gaussian smearing of 0.1 eV) relaxed 17 to 0.02 eV/Å on a shifted 3×3 k-mesh, and gave the listed sites' values on 6×6. The slab has a dipole correction. Its two ends are held, at the distance that PET-MAD's relaxation or else the clean cell gave, unless r²SCAN's stress across it was over 0.3 GPa and so reset that. HSE06, also in our DFT code, ran on the whole cell at r²SCAN's structures. Its value is its difference from r²SCAN on 4×4, added to r²SCAN's. Taking that on 3×3 instead moves the energies and shifts that are given by up to 0.02 eV. For 4 of HSE06's sites our DFT code warned that a state with a gap or unpaired electrons might lie lower, which wasn't pursued. Band edges are the bulk crystal's in the same functional, placed in the cell by the potential at its atoms. For the lower density, only each region's lowest site, and any undistorted rival of a distorted one, were relaxed again by r²SCAN in a wider cell, with spin where they had it and values on 2×2. The meshes leave a change of under about 0.03 eV between the densities unresolved. A site has spin only where a moment is given. Nothing has spin–orbit coupling.", "check_against_measurements": "This method failed its check against measurements: r²SCAN missed 14 segregation and partition energies at silicides and germanides by 0.46 eV (root mean square), against 0.28 eV for guessing zero, though nearly all of those rest on one study each and about half weren't at equilibrium. Its shifts at the lowest site missed 22 measured changes in the effective barrier, mostly at unknown densities of dopant, by 0.26 eV, against 0.29 eV for guessing no change, and had the right sign for only 11 of the 15 that were 0.1 eV or more. No measurement tested the segregation energy from the semiconductor's interior, which site is lowest, the barriers themselves, or any value in HSE06 or at the lower density.", "numerical_checks": "In 24 cases at contacts, r²SCAN single points in VASP came within 0.08 eV of our DFT code's for one segregation energy each and any shift, and a finer k-mesh moved those by up to 0.04 eV. A longer search found no lower site for that energy but for a form of Se in Si that only a dense sheet can take. A slab thinner by a fifth moved four dopants' energies at one contact by up to 0.07 eV from the semiconductor's interior and 0.13 eV from the metal's.", "limits": "This is one ordered interface at 0 K, with one dopant atom in each cell. It has no steps, dislocations, vacancies, clusters or second phases, which can dominate a real sample, and nothing tests whether so much of the dopant would dissolve.", "interface": "Calculated figures here are r²SCAN's, unless another method is named. ScSi (CrB type, space group Cmcm, with a = 3.99, b = 9.89 and c = 3.66 Å before straining) is laid with its (010) face on Si(001), and its [1 0 0] direction along the semiconductor's [1 1 0]. The semiconductor has r²SCAN's own lattice, and the contact is strained to fit it, by −3.5% along that direction and +5.1% across it. That leaves it under a mean tension of 1.7 GPa, which a relaxed film lacks. That stress lowers a dopant's energy inside the contact by about 0.05 eV for each 5 Å³ that it adds, and does the opposite for one that shrinks the crystal. This orientation was picked because it fits a small cell, and needn't be the one in which a real film grows. The Si ends in a plane of 4 Si. The next plane has 4 Sc, and the one over it 4 Sc. The bonds from the semiconductor to the contact, up to 1.2 times the sum of the covalent radii, are 28 Si–Sc of 2.73 to 2.82 Å. The slab has 29 Å of the semiconductor under 15 Å of the contact. The contact's far face is held on the strained crystal's sites, and is bare. Hydrogen closes every bond of the semiconductor's far face. In r²SCAN the Fermi level lies in or close to the conduction band, so carriers bend the bands, by 0.09 eV between a depth of 8 Å and where the barrier is read. The learned potential PET-MAD searched over where each crystal ends and how the two lie, with single atoms of Sc and Si added or removed, and r²SCAN relaxed 6 of its lowest structures. The lowest of those was taken. Short anneals with that potential then found no lower arrangement of the same atoms. The search may have missed a lower structure, and kept only abrupt ones, so any mixing or further reaction of the two crystals is left out. The structure wasn't compared with a measured one.", "definitions": "The segregation energy is that of the cell with H on the lowest site found at the interface, less that with it on the lowest found in one side's interior, both as an interstitial. It is negative where the dopant prefers the interface, which reaches from about 3.8 Å under the boundary to 3.8 Å over it. The boundary is the height at which Si, below, meets ScSi. The energies in sites count from that lowest site at the interface. Every cell is neutral and has one dopant, so in an interior too the dopants form a sheet. Its carriers can pass to the other side, 1 to 2 nm away, so that reference isn't a bulk crystal's at a set Fermi level. The shift is the doped cell's barrier for electrons less the clean cell's, from the electrostatic potential at the deep atoms of each side, so that it includes any band bending in the first 1 to 2 nm. The barrier for holes changes by as much the other way. A barrier lies between the Fermi level and a band edge of bulk Si, and is negative where the Fermi level is in that band. H was also tried in place of Sc or Si, with DFT only where the potential put that near the lowest. Sites that replace different atoms are compared at the chemical potentials that the crystals Si and ScSi set.", "warnings": ["Some of these results are doubtful; see the notes after them."], "dopant_density_in_1e14_per_cm2": 1.69, "segregation_energy_eV": {"from the interior of Si": {"r2SCAN": -1.9, "HSE06": -2.04}, "from the interior of ScSi": {"r2SCAN": 0.08, "HSE06": 0.06}}, "electron_barrier_shift_eV": {"r2SCAN": 0.0, "HSE06": 0.0}, "lowest_site_at_the_interface": {"relaxed_in": "r2SCAN", "place": "the interface", "sort": "as an interstitial", "height_over_the_boundary_A": 1.3, "neighbours": "4 Sc at 2.15 to 2.18 Å"}, "partition_energy_eV": {"inside ScSi less inside Si": {"r2SCAN": -1.98, "HSE06": -2.11}}, "barriers_eV": {"r2SCAN": {"clean": {"for electrons": -0.04, "for holes": 0.82}, "doped": {"for electrons": -0.04, "for holes": 0.82}}, "HSE06": {"clean": {"for electrons": -0.01, "for holes": 1.16}, "doped": {"for electrons": -0.01, "for holes": 1.16}}}, "at_a_lower_density_in_r2SCAN": {"dopant_density_in_1e14_per_cm2": 0.42, "segregation_energy_eV": {"from the interior of Si": -1.96, "from the interior of ScSi": 0.06}, "electron_barrier_shift_eV": 0.0, "neighbours_at_the_interface": "4 Sc at 2.14 to 2.16 Å"}, "sites": [{"relaxed_in": "r2SCAN", "place": "the interior of Si", "sort": "as an interstitial", "height_over_the_boundary_A": -16.0, "neighbours": "2 Si at 1.61 Å", "counts_as_the_interface": false, "energy_eV": {"r2SCAN": 1.9, "HSE06": 2.04}}, {"relaxed_in": "r2SCAN", "place": "the interior of Si", "sort": "as an interstitial", "height_over_the_boundary_A": -14.7, "neighbours": "2 Si at 1.61 Å", "counts_as_the_interface": false, "energy_eV": {"r2SCAN": 1.9}}, {"relaxed_in": "r2SCAN", "place": "the interface", "sort": "as an interstitial", "height_over_the_boundary_A": -2.8, "neighbours": "1 Si at 1.55 Å", "counts_as_the_interface": true, "energy_eV": {"r2SCAN": 0.89}, "electron_barrier_shift_eV": {"r2SCAN": 0.05}}, {"relaxed_in": "r2SCAN", "place": "the interface", "sort": "as an interstitial", "height_over_the_boundary_A": -0.5, "neighbours": "1 Si at 1.66 Å and 2 Sc at 2.08 Å", "counts_as_the_interface": true, "energy_eV": {"r2SCAN": 0.64}, "electron_barrier_shift_eV": {"r2SCAN": 0.0}}, {"relaxed_in": "r2SCAN", "place": "the interface", "sort": "as an interstitial", "height_over_the_boundary_A": 1.3, "neighbours": "4 Sc at 2.15 to 2.18 Å", "counts_as_the_interface": true, "energy_eV": {"r2SCAN": 0.0, "HSE06": 0.0}, "electron_barrier_shift_eV": {"r2SCAN": 0.0, "HSE06": 0.0}}, {"relaxed_in": "r2SCAN", "place": "the interface", "sort": "as an interstitial", "height_over_the_boundary_A": 1.4, "neighbours": "4 Sc at 2.10 to 2.11 Å", "counts_as_the_interface": true, "energy_eV": {"r2SCAN": 0.03, "HSE06": 0.01}, "electron_barrier_shift_eV": {"r2SCAN": 0.0, "HSE06": -0.01}}, {"relaxed_in": "r2SCAN", "place": "the interior of ScSi", "sort": "as an interstitial", "height_over_the_boundary_A": 6.4, "neighbours": "4 Sc at 2.13 to 2.17 Å", "counts_as_the_interface": false, "energy_eV": {"r2SCAN": -0.08, "HSE06": -0.06}}, {"relaxed_in": "r2SCAN", "place": "the interior of ScSi", "sort": "as an interstitial", "height_over_the_boundary_A": 11.2, "neighbours": "4 Sc at 2.13 to 2.19 Å", "counts_as_the_interface": false, "energy_eV": {"r2SCAN": -0.03}}], "change_in_an_electrons_potential_energy": {"about": "In r²SCAN, with the dopant on that lowest site: the median over the other atoms in slices of 4 Å, against the deep atoms of Si.", "height_over_the_boundary_A": [-29, -26, -22, -18, -14, -10, -6, -2, 2, 6, 10, 14], "eV": [0.0, 0.0, 0.0, 0.0, 0.0, 0.0, 0.0, 0.0, -0.06, 0.0, 0.0, 0.0]}, "structures": {"about": "Cartesian positions in Å, both relaxed in r²SCAN. The doped one has the lowest site at the interface, and began from PET-MAD's relaxed structure. Atoms count from 1.", "cell": [[7.6993, 0.0, 0.0], [0.0, 7.6993, 0.0], [0.0, 0.0, 58.3135]], "boundary_z": 36.73, "held_atoms": [1, 2, 9, 10, 17, 18, 25, 26, 33, 34, 35, 36, 37, 38, 39, 40, 123, 124, 131, 132, 139, 140, 147, 148], "clean": ["Si 1.607 5.764 7.814", "Si 1.955 7.689 9.099", "Si 3.876 3.839 10.459", "Si 3.839 5.764 11.820", "Si 5.763 1.915 13.182", "Si 5.765 3.840 14.543", "Si 7.690 7.690 15.905", "Si 7.689 1.916 17.267", "Si 1.607 1.914 7.814", "Si 1.955 3.839 9.099", "Si 3.876 7.689 10.460", "Si 3.839 1.915 11.820", "Si 5.763 5.765 13.181", "Si 5.765 7.689 14.543", "Si 7.690 3.840 15.905", "Si 7.689 5.765 17.268", "Si 5.457 5.764 7.813", "Si 5.805 7.689 9.099", "Si 0.026 3.840 10.459", "Si 7.688 5.764 11.820", "Si 1.914 1.915 13.182", "Si 1.916 3.840 14.543", "Si 3.840 7.690 15.905", "Si 3.840 1.916 17.267", "Si 5.457 1.914 7.814", "Si 5.805 3.839 9.099", "Si 0.026 7.689 10.460", "Si 7.688 1.915 11.820", "Si 1.914 5.765 13.182", "Si 1.916 7.690 14.543", "Si 3.840 3.841 15.905", "Si 3.840 5.765 17.267", "H 0.133 5.764 7.613", "H 2.172 5.764 6.440", "H 2.174 1.914 6.441", "H 0.134 1.914 7.611", "H 3.983 5.764 7.611", "H 6.024 5.764 6.440", "H 3.983 1.914 7.613", "H 6.022 1.914 6.440", "Si 1.915 5.766 18.630", "Si 1.915 7.691 19.992", "Si 3.839 3.841 21.354", "Si 3.840 5.766 22.716", "Si 5.764 1.917 24.078", "Si 5.765 3.842 25.441", "Si 7.690 7.691 26.803", "Si 7.690 1.917 28.165", "Si 1.915 5.766 29.527", "Si 1.915 7.691 30.888", "Si 3.840 3.840 32.250", "Si 1.915 1.916 18.630", "Si 1.915 3.841 19.992", "Si 3.839 7.691 21.354", "Si 3.840 1.917 22.716", "Si 5.764 5.766 24.078", "Si 5.765 7.691 25.441", "Si 7.690 3.841 26.803", "Si 7.690 5.766 28.165", "Si 1.915 1.916 29.527", "Si 1.915 3.841 30.888", "Si 3.840 7.690 32.250", "Si 5.764 5.766 18.630", "Si 5.764 7.691 19.992", "Si 7.689 3.841 21.354", "Si 7.689 5.766 22.716", "Si 1.915 1.917 24.078", "Si 1.915 3.842 25.441", "Si 3.840 7.691 26.803", "Si 3.840 1.917 28.165", "Si 5.765 5.766 29.527", "Si 5.765 7.691 30.888", "Si 7.690 3.841 32.250", "Si 5.764 1.916 18.630", "Si 5.764 3.841 19.992", "Si 7.689 7.691 21.354", "Si 7.689 1.917 22.716", "Si 1.915 5.766 24.078", "Si 1.915 7.691 25.441", "Si 3.840 3.841 26.803", "Si 3.840 5.766 28.165", "Si 5.765 1.916 29.527", "Si 5.765 3.841 30.888", "Si 7.690 7.690 32.250", "Si 3.840 5.765 33.601", "Si 5.765 1.916 34.951", "Si 5.765 3.841 36.452", "Sc 3.840 1.916 37.020", "Sc 5.765 3.842 39.175", "Si 3.840 1.917 39.767", "Sc 3.840 7.691 41.947", "Si 5.765 1.917 41.341", "Si 3.840 1.916 33.601", "Si 5.765 5.765 34.951", "Si 5.764 7.690 36.452", "Sc 3.840 5.765 37.020", "Sc 5.765 7.691 39.175", "Si 3.840 5.766 39.767", "Sc 3.840 3.842 41.946", "Si 5.765 5.767 41.341", "Si 7.690 5.765 33.601", "Si 1.915 1.916 34.951", "Si 1.915 3.841 36.452", "Sc 7.690 1.915 37.020", "Sc 1.915 3.842 39.175", "Si 7.690 1.917 39.767", "Sc 7.690 7.692 41.947", "Si 1.915 1.917 41.341", "Si 7.690 1.916 33.601", "Si 1.915 5.765 34.951", "Si 1.916 7.690 36.452", "Sc 7.690 5.766 37.020", "Sc 1.916 7.691 39.175", "Si 7.690 5.767 39.767", "Sc 7.690 3.842 41.946", "Si 1.915 5.767 41.341", "Sc 1.915 5.769 44.113", "Si 7.690 3.844 44.716", "Sc 7.689 1.919 46.881", "Sc 1.914 3.844 49.073", "Si 7.689 1.919 49.648", "Si 1.915 3.844 46.290", "Sc 7.689 7.694 51.813", "Si 1.914 1.920 51.221", "Sc 1.915 1.919 44.113", "Si 7.690 7.693 44.716", "Sc 7.689 5.769 46.881", "Sc 1.915 7.694 49.073", "Si 7.689 5.769 49.648", "Si 1.915 7.694 46.290", "Sc 7.689 3.845 51.813", "Si 1.914 5.769 51.221", "Sc 5.765 5.769 44.113", "Si 3.840 3.844 44.716", "Sc 3.840 1.919 46.881", "Sc 5.764 3.844 49.073", "Si 3.839 1.920 49.648", "Si 5.765 3.844 46.290", "Sc 3.839 7.694 51.813", "Si 5.764 1.920 51.221", "Sc 5.765 1.919 44.113", "Si 3.840 7.693 44.716", "Sc 3.840 5.769 46.881", "Sc 5.764 7.694 49.073", "Si 3.839 5.769 49.648", "Si 5.765 7.693 46.290", "Sc 3.839 3.845 51.813", "Si 5.764 5.769 51.221"], "doped": ["Si 1.607 5.764 7.794", "Si 1.955 7.689 9.079", "Si 3.876 3.839 10.438", "Si 3.840 5.764 11.798", "Si 5.765 1.915 13.160", "Si 5.768 3.840 14.521", "Si 7.693 7.689 15.882", "Si 7.694 1.915 17.244", "Si 1.607 1.914 7.793", "Si 1.955 3.839 9.079", "Si 3.876 7.689 10.438", "Si 3.840 1.915 11.799", "Si 5.765 5.764 13.160", "Si 5.768 7.689 14.521", "Si 7.693 3.840 15.882", "Si 7.694 5.764 17.244", "Si 5.457 5.764 7.793", "Si 5.805 7.689 9.079", "Si 0.026 3.839 10.439", "Si 7.689 5.764 11.799", "Si 1.915 1.915 13.160", "Si 1.918 3.839 14.521", "Si 3.843 7.689 15.883", "Si 3.844 1.915 17.244", "Si 5.457 1.914 7.793", "Si 5.805 3.839 9.079", "Si 0.026 7.689 10.439", "Si 7.689 1.915 11.799", "Si 1.915 5.764 13.160", "Si 1.918 7.689 14.521", "Si 3.843 3.840 15.883", "Si 3.844 5.764 17.244", "H 0.133 5.764 7.593", "H 2.172 5.764 6.420", "H 2.174 1.914 6.420", "H 0.134 1.914 7.591", "H 3.983 5.764 7.590", "H 6.024 5.764 6.420", "H 3.983 1.914 7.593", "H 6.022 1.914 6.420", "Si 1.919 5.765 18.606", "Si 1.920 7.690 19.967", "Si 3.845 3.840 21.329", "Si 3.846 5.765 22.690", "Si 5.771 1.915 24.052", "Si 5.772 3.841 25.413", "Si 7.697 7.689 26.774", "Si 7.697 1.915 28.134", "Si 1.923 5.764 29.498", "Si 1.924 7.693 30.855", "Si 3.845 3.837 32.218", "Si 1.919 1.915 18.605", "Si 1.920 3.840 19.967", "Si 3.845 7.690 21.329", "Si 3.846 1.915 22.690", "Si 5.771 5.765 24.051", "Si 5.772 7.689 25.413", "Si 7.697 3.841 26.774", "Si 7.698 5.765 28.137", "Si 1.923 1.915 29.492", "Si 1.923 3.836 30.855", "Si 3.846 7.694 32.217", "Si 5.769 5.765 18.606", "Si 5.770 7.690 19.967", "Si 7.695 3.840 21.329", "Si 7.696 5.765 22.690", "Si 1.922 1.915 24.052", "Si 1.923 3.841 25.414", "Si 3.848 7.689 26.775", "Si 3.850 1.915 28.134", "Si 5.773 5.765 29.499", "Si 5.774 7.690 30.860", "Si 7.701 3.837 32.218", "Si 5.769 1.915 18.605", "Si 5.770 3.840 19.967", "Si 7.695 7.690 21.329", "Si 7.696 1.915 22.691", "Si 1.922 5.765 24.052", "Si 1.923 7.690 25.414", "Si 3.848 3.841 26.775", "Si 3.848 5.765 28.137", "Si 5.773 1.915 29.498", "Si 5.773 3.840 30.860", "Si 7.701 7.694 32.218", "Si 3.834 5.766 33.561", "Si 5.773 1.916 34.919", "Si 5.772 3.874 36.372", "Sc 3.873 1.916 37.055", "Sc 5.772 3.802 39.128", "Si 3.801 1.916 39.823", "Sc 3.850 7.680 41.950", "Si 5.771 1.916 41.318", "Si 3.839 1.916 33.576", "Si 5.773 5.766 34.888", "Si 5.772 7.658 36.373", "Sc 3.841 5.765 37.014", "Sc 5.772 7.728 39.129", "Si 3.858 5.765 39.755", "Sc 3.849 3.851 41.950", "Si 5.771 5.765 41.330", "Si 7.712 5.766 33.562", "Si 1.923 1.915 34.938", "Si 1.923 3.825 36.442", "Sc 7.673 1.916 37.055", "Sc 1.922 3.841 39.172", "Si 7.742 1.916 39.823", "Sc 7.691 7.680 41.950", "Si 1.921 1.916 41.401", "Si 7.707 1.916 33.576", "Si 1.923 5.765 34.936", "Si 1.923 7.706 36.442", "Sc 7.704 5.766 37.014", "Sc 1.921 7.689 39.172", "Si 7.685 5.765 39.755", "Sc 7.691 3.851 41.950", "Si 1.921 5.765 41.334", "Sc 1.919 5.766 44.113", "Si 7.693 3.842 44.718", "Sc 7.693 1.917 46.882", "Sc 1.916 3.844 49.073", "Si 7.690 1.919 49.649", "Si 1.918 3.844 46.293", "Sc 7.689 7.694 51.814", "Si 1.914 1.920 51.221", "Sc 1.919 1.917 44.128", "Si 7.693 7.691 44.718", "Sc 7.691 5.767 46.883", "Sc 1.916 7.693 49.074", "Si 7.690 5.769 49.650", "Si 1.918 7.690 46.293", "Sc 7.689 3.845 51.814", "Si 1.914 5.769 51.221", "Sc 5.769 5.766 44.110", "Si 3.844 3.842 44.718", "Sc 3.842 1.917 46.882", "Sc 5.765 3.844 49.072", "Si 3.840 1.919 49.650", "Si 5.768 3.842 46.291", "Sc 3.839 7.694 51.814", "Si 5.764 1.920 51.221", "Sc 5.769 1.917 44.109", "Si 3.843 7.691 44.718", "Sc 3.844 5.767 46.883", "Sc 5.765 7.693 49.072", "Si 3.840 5.769 49.650", "Si 5.767 7.691 46.291", "Sc 3.839 3.845 51.814", "Si 5.764 5.769 51.221", "H 5.773 1.912 38.052"]}, "notes_on_the_results": {"warnings": ["In r²SCAN the Fermi level of the clean and doped cells lies at or past a band edge of Si. Carriers then limit the shift, which depends on the method's gap and the slab's thickness.", "In HSE06 the Fermi level of the clean and doped cells lies at or past a band edge of Si. Carriers then limit the shift, which depends on the method's gap and the slab's thickness."]}, "run_times": ["r²SCAN relaxation in our DFT code, 20 runs (148 to 149 atoms): 152 to 742 s each on 16 vCPUs (AMD EPYC, Intel Xeon).", "search of the dopant's sites with the learned potential PET-MAD (148 atoms): 530 s on 16 vCPUs (AMD EPYC).", "r²SCAN single point in our DFT code, 21 runs (2 to 149 atoms): 3 to 663 s each on 16 vCPUs (AMD EPYC).", "run in our DFT code that needed a larger machine, 2 runs (149 atoms): 432 to 484 s each on 16 vCPUs (AMD EPYC).", "r²SCAN single point in our DFT code, 3 runs (149 to 593 atoms): 250 to 899 s each on 32 vCPUs (AMD EPYC).", "HSE06 single point in our DFT code, 10 runs (148 to 149 atoms): 235 to 447 s each on 32 vCPUs (AMD EPYC).", "run in our DFT code that needed a larger machine, 4 runs (592 to 593 atoms): 538 to 1,187 s each on 60 vCPUs (AMD EPYC, Intel Xeon).", "r²SCAN relaxation in our DFT code, 4 runs (592 to 593 atoms): 925 to 1,367 s each on 60 vCPUs (Intel Xeon).", "run in our DFT code that needed a larger machine, 3 runs (592 to 593 atoms): 289 to 838 s each on 32 vCPUs (AMD EPYC).", "r²SCAN single point in our DFT code, 3 runs (592 to 593 atoms): 481 to 1,244 s each on 60 vCPUs (Intel Xeon).", "r²SCAN band edges of a bulk crystal in our DFT code, 2 runs (2 atoms): 5 s each on 16 vCPUs (AMD EPYC).", "HSE06 band edges of a bulk crystal in our DFT code (2 atoms): 7 s on 16 vCPUs (AMD EPYC)."]}